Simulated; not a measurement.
{"formula": "La3PdO6", "space_group": "R-3", "property": "altermagnetism and spin splitting", "method": {"name": "r²SCAN", "program": "dft", "known_error": "Its classing of a given order agreed with a second analysis for all 137 antiferromagnets in our tests, so it is as sure as the calculated order and structure."}, "notes": ["The remaining notes are on the crystal's structure and ground state.", "r²SCAN can choose the wrong magnetic order, or give one to a crystal that really has none."], "caution": "The crystal's structure or ground state is in some doubt; see the notes after the results.", "structure": {"cell": {"a": 10.323, "c": 10.087}, "sites": [["La", "18f", 0.0501, 0.2682, 0.168], ["Pd", "3a", 0, 0, 0], ["Pd", "3b", 0, 0, 0.5], ["O", "18f", 0.0341, 0.2124, 0.9039], ["O", "18f", 0.0437, 0.1917, 0.3971]], "relaxed_in": "r²SCAN", "starting_structure": "a calculated one from the Alexandria database"}, "values": {"is_altermagnet": false, "largest_spin_moment_within_a_sphere_μB": 1.11}, "ground_state": {"method": "r²SCAN", "program": "dft", "energy_above_hull_meV_per_atom": 93, "magnetic_order": "antiferromagnetic"}, "notes_on_the_results": {"notes": ["In the calculated order, spins are opposed in all of the Pd1–Pd1 pairs at 6.84 Å and in none at 8.99 Å. An element's sites are numbered as they come in the structure. The real crystal's pattern can be another.", "It isn't an altermagnet, since a translation takes one spin's atoms to the other's, which makes the two spins' bands the same at every k-point. None of the orders that were searched is one.", "The remaining notes are on the crystal's structure and ground state.", "Without a U, the gap in r²SCAN of a compound with moments on an open d shell can be several times too narrow."]}}